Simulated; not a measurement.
{"series": "Permittivity and gap: perovskite SrMO₃ with 1 Nb for M and 1 N for O in 8 formula units, in the lowest arrangement found, stress-free", "what_changes": "M", "about": "These values are gathered from the members' own records, and the series may have further members that aren't given here. A pair of members is compared in the methods that have both. The methods disagree on it if two put it in opposite orders, each by more than any stated margin, and it's otherwise too close to tell if one is within that margin. Signs are counted likewise. A percentage is null where the mean size is within the margin. Agreement between methods doesn't show that they're right.", "quantities": [{"quantity": "1000 over the mean static permittivity", "methods_and_checks": [{"for": ["Hf", "Zr"], "about": "DFT in VASP at 0 K, in small ordered cells, from structures that the learned potential PET-MAD proposed. Each functional has its own relaxations. A ferroelectric cell's permittivity is that of one frozen domain. So a dopant or strain that makes it more polar can lower it here, and yet raise it at room temperature, by bringing the Curie point nearer. No such permittivity has a check against measurements. Of the checks against measurements that bear on such cells, r²SCAN+rVV10 passed 2 and missed 1, as the members' records say. It missed the check of changes with doping and alloying. A doped cell is one arrangement in one shape of cell, either of which can decide the sign of a change."}, {"for": ["Ti"], "about": "DFT in VASP at 0 K, in small ordered cells, from structures that the learned potential PET-MAD proposed. Each functional has its own relaxations. A ferroelectric cell's permittivity is that of one frozen domain. So a dopant or strain that makes it more polar can lower it here, and yet raise it at room temperature, by bringing the Curie point nearer. No such permittivity has a check against measurements. Of the checks against measurements that bear on such cells, r²SCAN+rVV10 passed 2 and missed 3, as the members' records say. It missed the check of changes with doping and alloying. A doped cell is one arrangement in one shape of cell, either of which can decide the sign of a change. Undoped SrTiO₃ is slightly ferroelectric here in r²SCAN+rVV10 and PBEsol, but not in the LDA, so a change that undoes this can raise its permittivity. The real crystal isn't polar even when cold, because of its ions' quantum motion, which is left out here."}], "members": [{"member": "Hf", "note": "By formal charges, its ions' shifts give a polarisation in µC/cm² of 4.6 in r²SCAN+rVV10, 4.4 in PBEsol and 4 in the LDA. Its own record lists a doubt.", "r²SCAN+rVV10": 32.3, "PBEsol": 29.5, "LDA": 31.9}, {"member": "Ti", "note": "By formal charges, its ions' shifts give a polarisation in µC/cm² of 16.3 in r²SCAN+rVV10, 17.6 in PBEsol and 11.8 in the LDA. Its own record lists a doubt.", "r²SCAN+rVV10": 4.3, "PBEsol": 6.2, "LDA": 3.9}, {"member": "Zr", "note": "By formal charges, its ions' shifts give a polarisation in µC/cm² of 5 in r²SCAN+rVV10, 4.7 in PBEsol and 4.2 in the LDA. Its own record lists a doubt.", "r²SCAN+rVV10": 26.6, "PBEsol": 23.9, "LDA": 27.4}], "agreement": {"margin": 0.4, "all methods": {"on_each_member's_sign": {"agree": 3, "disagree": 0}, "on_each_pair's_order": {"agree": 3, "disagree": 0}}, "PBEsol against r²SCAN+rVV10": {"on_each_member's_sign": {"agree": 3, "disagree": 0}, "on_each_pair's_order": {"agree": 3, "disagree": 0}, "mean_difference": -1.2, "mean_absolute_difference_as_percent_of_the_mean_size": 11.7, "mean_absolute_difference_in_changes_between_members_as_percent_of_their_mean_size": 16.8}, "LDA against r²SCAN+rVV10": {"on_each_member's_sign": {"agree": 3, "disagree": 0}, "on_each_pair's_order": {"agree": 3, "disagree": 0}, "mean_difference": 0.0, "mean_absolute_difference_as_percent_of_the_mean_size": 2.5, "mean_absolute_difference_in_changes_between_members_as_percent_of_their_mean_size": 4.3}}}, {"quantity": "the permittivity between fields of ±1 MV/cm along the most polarisable axis", "methods_and_checks": [{"for": ["Hf", "Zr"], "about": "DFT in VASP at 0 K, in small ordered cells, from structures that the learned potential PET-MAD proposed. Each functional has its own relaxations. For such cells it has no check against measurements. A doped cell is one arrangement in one shape of cell, either of which can decide the sign of a change."}, {"for": ["Ti"], "about": "DFT in VASP at 0 K, in small ordered cells, from structures that the learned potential PET-MAD proposed. Each functional has its own relaxations. Of the checks against measurements that bear on such cells, r²SCAN+rVV10 passed none and missed 1, as the members' records say. A doped cell is one arrangement in one shape of cell, either of which can decide the sign of a change."}], "members": [{"member": "Hf", "note": "Its own record lists a doubt.", "r²SCAN+rVV10": 32.1, "PBEsol": 36.2, "LDA": 33.3}, {"member": "Ti", "note": "The field switches it in every functional. Its own record lists a doubt.", "r²SCAN+rVV10": 208.0, "PBEsol": 230.0, "LDA": 200.0}, {"member": "Zr", "note": "Its own record lists a doubt.", "r²SCAN+rVV10": 40.1, "PBEsol": 45.6, "LDA": 39.5}], "agreement": {"margin": 6.0, "all methods": {"on_each_member's_sign": {"agree": 3, "disagree": 0}, "on_each_pair's_order": {"agree": 3, "disagree": 0}}, "PBEsol against r²SCAN+rVV10": {"on_each_member's_sign": {"agree": 3, "disagree": 0}, "on_each_pair's_order": {"agree": 3, "disagree": 0}, "mean_difference": 10.5, "mean_absolute_difference_as_percent_of_the_mean_size": 11.3, "mean_absolute_difference_in_changes_between_members_as_percent_of_their_mean_size": 10.2}, "LDA against r²SCAN+rVV10": {"on_each_member's_sign": {"agree": 3, "disagree": 0}, "on_each_pair's_order": {"agree": 3, "disagree": 0}, "mean_difference": -2.47, "mean_absolute_difference_as_percent_of_the_mean_size": 3.5, "mean_absolute_difference_in_changes_between_members_as_percent_of_their_mean_size": 5.2}}}, {"quantity": "the gap, in eV", "methods_and_checks": ["DFT in VASP at 0 K, in small ordered cells, from structures that the learned potential PET-MAD proposed. Each functional has its own relaxations, but for the hybrids and any G₀W₀, which are on the r²SCAN+rVV10 structures. Of the checks against measurements that bear on such cells, HSE06 passed 1 and missed none, as the members' records say. A doped cell is one arrangement in one shape of cell, either of which can decide the sign of a change."], "members": [{"member": "Hf", "note": "Its own record lists a doubt.", "r²SCAN+rVV10": 3.27, "PBEsol": 2.78, "LDA": 2.71, "HSE06": 4.36, "dielectric-dependent hybrid": 4.78}, {"member": "Ti", "note": "Its own record lists a doubt.", "r²SCAN+rVV10": 2.13, "PBEsol": 1.81, "LDA": 1.67, "HSE06": 3.16, "dielectric-dependent hybrid": 3.14}, {"member": "Zr", "note": "Its own record lists a doubt.", "r²SCAN+rVV10": 3.11, "PBEsol": 2.61, "LDA": 2.56, "HSE06": 4.2, "dielectric-dependent hybrid": 4.54}], "agreement": {"margin": 0.02, "all methods": {"on_each_member's_sign": {"agree": 3, "disagree": 0}, "on_each_pair's_order": {"agree": 3, "disagree": 0}}, "PBEsol against r²SCAN+rVV10": {"on_each_member's_sign": {"agree": 3, "disagree": 0}, "on_each_pair's_order": {"agree": 3, "disagree": 0}, "mean_difference": -0.437, "mean_absolute_difference_as_percent_of_the_mean_size": 15.4, "mean_absolute_difference_in_changes_between_members_as_percent_of_their_mean_size": 15.8}, "LDA against r²SCAN+rVV10": {"on_each_member's_sign": {"agree": 3, "disagree": 0}, "on_each_pair's_order": {"agree": 3, "disagree": 0}, "mean_difference": -0.523, "mean_absolute_difference_as_percent_of_the_mean_size": 18.4, "mean_absolute_difference_in_changes_between_members_as_percent_of_their_mean_size": 8.8}, "HSE06 against r²SCAN+rVV10": {"on_each_member's_sign": {"agree": 3, "disagree": 0}, "on_each_pair's_order": {"agree": 3, "disagree": 0}, "mean_difference": 1.07, "mean_absolute_difference_as_percent_of_the_mean_size": 37.7, "mean_absolute_difference_in_changes_between_members_as_percent_of_their_mean_size": 5.3}, "dielectric-dependent hybrid against r²SCAN+rVV10": {"on_each_member's_sign": {"agree": 3, "disagree": 0}, "on_each_pair's_order": {"agree": 3, "disagree": 0}, "mean_difference": 1.32, "mean_absolute_difference_as_percent_of_the_mean_size": 46.4, "mean_absolute_difference_in_changes_between_members_as_percent_of_their_mean_size": 43.9}}}]}